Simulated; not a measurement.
{"formula": "Na4CuPoO6", "space_group": "C2/c", "property": "band gap", "method": {"name": "HSE06, without phonons or spin–orbit coupling, but for the values that name the coupling", "program": "dft", "known_error": "In our tests on nine magnetic oxides of copper, HSE06's gap was always wider than the measured one, by 1.4 eV on average."}, "notes": ["Whether the gap is direct is judged in the zone of the magnetic cell, which is twice as large as the crystal's primitive cell and folds its bands.", "That is with the moments along c, and is only an estimate, since a magnet's band edges may be other states in the two methods.", "The remaining notes are on the crystal's structure and ground state.", "Nearly all the compounds of Po from which the hull is built are copies of like elements' compounds, so a missing competing phase is likelier than usual.", "r²SCAN can choose the wrong magnetic order, or give one to a crystal that really has none."], "structure": {"cell": {"a": 5.727, "b": 10.026, "c": 10.642, "beta": 104.03}, "sites": [["Na", "4e", 0, 0.2264, 0.25], ["Na", "4e", 0, 0.5667, 0.25], ["Na", "8f", 0.2436, 0.4132, 0.5009], ["Cu", "4c", 0.25, 0.25, 0], ["Po", "4e", 0, 0.8972, 0.25], ["O", "8f", 0.0713, 0.2496, 0.622], ["O", "8f", 0.114, 0.0393, 0.1464], ["O", "8f", 0.1613, 0.379, 0.1211]], "relaxed_in": "r²SCAN", "starting_structure": "a guess, made by putting other elements into another crystal's structure, with its cell estimated from like compounds, by learned potentials and a fit to DFT's volumes"}, "values": {"band_gap_eV": 2.3, "gap_type": "direct", "least_direct_gap_eV": 2.3, "band_gap_with_spin_orbit_eV": 2.32, "sizes_of_the_largest_moments_within_atomic_spheres_μB": {"Cu": 0.72}}, "ground_state": {"method": "r²SCAN", "program": "dft", "energy_above_hull_meV_per_atom": 0, "band_gap_eV": 1.02, "band_gap_with_spin_orbit_eV": 1.04, "magnetic_order": "antiferromagnetic"}, "notes_on_the_results": {"notes": ["The gap with spin–orbit coupling is HSE06's, plus the 0.02 eV that the coupling adds to the gap in r²SCAN on this structure."]}, "run_times": {"this_property": ["HSE06 single point with band energies (48 atoms, 12 k-points, bands at 6 k-points, spin-polarised): 2.3 min on 32 vCPUs (Intel Xeon)."]}}